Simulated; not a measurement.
{"formula": "RbNiUS4", "space_group": "P2_1/m", "property": "plasma frequency and Fermi velocity", "method": {"name": "r²SCAN", "program": "The DFT code and BoltzTraP2 26.3.1", "known_error": "In our tests on 28 metals, its plasma frequencies missed the measured ones by 13% in the median and were mostly too high, most of all in the magnets Fe and FeSn, at 1.7 and 2.6 times the measured."}, "notes": ["BoltzTraP2 interpolated the bands from 491 irreducible k-points. The sums over the Fermi surface are at 300 K, without spin–orbit coupling. The plasma frequency is Drude's, unscreened. All electrons are taken to have one mean free path λ, which isn't calculated. Correlations that make electrons heavier are left out.", "In reality an actinide's 5f bands are much changed by spin–orbit coupling and by correlation, which are left out, so these figures are only a rough guide wherever those bands reach the Fermi level.", "These are the figures of the magnetic order that is given, and can change much with that order.", "The remaining notes are on the crystal's structure and ground state.", "A partly filled 5f shell has several states in r²SCAN, and a calculation can end in one that is up to 0.1 eV per atom above the lowest, with another gap and another ranking of the magnetic orders.", "The ground state's moments on uranium are the spins alone, without the orbital moments that spin–orbit coupling brings. The real moments on uranium, and their order, may be quite different, or they may vanish.", "r²SCAN puts the filled 5f levels of uranium too high and the empty ones too low, which can close a gap.", "Without a U, r²SCAN can turn an insulating sulfide or selenide with moments into a metal, as r²SCAN did GaV₄S₈ in our tests, though most such metals had no gap in HSE06 either.", "r²SCAN can give a metal moments that are too large, or that the real one lacks, and can choose the wrong order."], "caution": "Some of these results are doubtful; see the notes after them.", "structure": {"cell": {"a": 6.542, "b": 5.924, "c": 9.06, "beta": 107.37}, "sites": [["Rb", "2e", 0.2535, 0.25, 0.0549], ["Ni", "2e", 0.7743, 0.25, 0.6703], ["U", "2e", 0.257, 0.25, 0.5545], ["S", "2e", 0.578, 0.25, 0.4263], ["S", "2e", 0.5577, 0.25, 0.8158], ["S", "4f", 0.0175, 0.5081, 0.6985]], "relaxed_in": "r²SCAN", "starting_structure": "a calculated one from the Alexandria database"}, "values": {"plasma_frequency_eV": 0.46, "rms_fermi_velocity_1e5_m_per_s": 0.98, "resistivity_times_mean_free_path_1e-16_ohm_m2": 264, "lowest_plasma_frequency_eV": 0.03, "highest_plasma_frequency_eV": 0.59, "resistivity_times_mean_free_path_along_best_axis_1e-16_ohm_m2": 138, "resistivity_times_mean_free_path_along_worst_axis_1e-16_ohm_m2": null}, "ground_state": {"method": "r²SCAN", "program": "dft", "energy_above_hull_meV_per_atom": 89, "magnetic_order": "antiferromagnetic"}, "notes_on_the_results": {"notes": ["The plasma frequency is 0.59 eV along a, 0.53 along b and 0.03 normal to the ab plane, with a root mean square of 0.46. On their own k-mesh, these sums have 0.20 states per eV and atom at the Fermi level.", "The resistivity times λ is 138 × 10⁻¹⁶ Ω m² along a, 242 along b and 36000 normal to the ab plane, with a harmonic mean of 264. A product of over 999 isn't given as a value, since it is only rough, and the k-mesh's noise can make it far too low.", "A plasma frequency under 0.2 eV may be mostly the k-mesh's noise.", "In this method it has few carriers, whose number rests on a slight overlap of the bands, so these figures are only rough."]}, "run_times": {"this_property": ["r²SCAN single point with band energies, 5 runs (14 atoms, 270 k-points, spin-polarised): from 2.3 min (bands at 180 k-points) to 3.6 min (bands at 320 k-points) on 16 vCPUs (Intel Xeon), summing to 14 min.", "BoltzTraP2, band interpolation and Boltzmann transport, 3 runs (14 atoms, 10 bands): from 4 s (74 irreducible k-points) to 5 s (491 irreducible k-points) on 4 vCPUs, summing to 13 s.", "Together these used 3.7 vCPU-hours."]}}